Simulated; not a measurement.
{"material": "amorphous SiO₂/largely crystalline HfO₂ with an oxide layer of 75% Rb and 25% Ge", "family": "dipole layers between amorphous silica and largely crystalline hafnia", "design": {"dopant": "Rb", "codopant": "Ge", "share": 25}, "added_cations_1e14_per_cm2": {"Ge": 1.81, "Rb": 5.44}, "method": "Learned potentials made this structure. NEP89 quenched the two films, and PET-MAD relaxed them, and then, with every mass set to 25 u, melted the middle of the stack at 5000 K, held it at 3200 K for 4.5 ps, cooled it to 1400 K in 9 ps and then to 100 K, and relaxed it. r²SCAN at 500 eV (PAW, Γ point, dipole correction) then relaxed it for up to 12 steps, towards 0.12 eV/Å. Atoms tagged 0 stayed where the potentials put them, and those tagged 2 moved as one body. The undoped stacks' and crystalline oxides' values were calculated beforehand in the DFT code, with the same PAW files. A threshold shift is the vacuum step of a blank, which is the same stack with a layer of HfO₂, less this stack's.", "check_against_measurements": "This method missed its check: for six elements, differences between mean shifts were 0.32 V off, where 0.25 was allowed and predicting no change gives 0.44. That supports a large change's direction, and not its size. The other quantities are unchecked. No measured shift was compared for Ge. No measured shift was compared for Rb.", "limits": "There is no silicon channel, gate metal or fixed charge, and the layer was put at the interface by hand. The potentials have no explicit long-range electrostatics. PET-MAD's energies favour large dipoles more than r²SCAN's do, so it probably exaggerates differences between layers. The slab's free faces can set its gap. The melt's height is fixed by an assumed volume for each oxide, which the added thickness mostly repeats.", "note": "This is one small glass. Its step scatters from glass to glass by 0.6 to 1.2 V, depending on the layer, so only the mean of many is a prediction. A state's shares are as the DFT code divides it among the atoms, and another division would give other shares.", "zero_of_the_shifts": "The blank only adds HfO₂ to HfO₂, which should shift nothing, yet its vacuum step lies 0.26 ± 0.05 V from that of the stack with no layer, for an unknown cause. So the zero of these shifts is unsure by about that much, and those from the blank were mostly more negative than the measured ones.", "threshold_shift_of_all_cells_V": {"mean": -1.638, "standard_error": 0.102, "cells": 123, "mean_from_the_stack_with_no_layer": -1.373}, "r2SCAN": {"vacuum_step_hafnia_less_silica_eV": 0.536, "slab_gap_eV": 3.015, "highest_filled_state_shares": {"Si": 0.0, "O": 0.95, "Hf": 0.01, "Ge": 0.02, "Rb": 0.02}, "lowest_empty_state_shares": {"Si": 0.27, "O": 0.63, "Hf": 0.0, "Ge": 0.05, "Rb": 0.04}, "threshold_shift_V": -1.928, "largest_force_left_eV_per_angstrom": 0.077, "dopants": {"Ge": {"effective_coordination_number": 3.84, "oxygen_bond_angstrom": 1.761, "share_of_its_oxygens_on_Si": 0.38, "share_of_its_oxygens_on_Hf": 0.38}, "Rb": {"effective_coordination_number": 5.09, "oxygen_bond_angstrom": 2.868, "share_of_its_oxygens_on_Si": 0.5, "share_of_its_oxygens_on_Hf": 0.46}}, "Si_O_Si_bridges": 45, "oxygens_on_one_Si": 6, "O_O_bonds": 0}, "structure_from_the_learned_potentials": {"cell_angstrom": [10.5, 10.5, 29.0], "elements": "Si O O O O O O O O O Si Si O Si O O O O O Si O O Si Si Si O O Si O O O O O Si Si Si Si O O O Si O Si O O Si O Si O O O O O O O Si Si O O Si O Si Si O O Si O O O O O Si Hf Hf O Hf Hf O O O Hf O Hf O O O O O O O O O O O Hf Hf O O O O O O O O O O O Hf O O O Hf O Hf Hf O Hf O O Hf O Hf Hf O O Hf O O Hf O O Hf Hf O Hf O O O Hf O Hf O O Hf O Ge O O O Rb Ge Rb O O Rb Rb Rb Rb O", "tags": "010010000000111110100001100110100011110101010110101010110010011000011110111212122212222222211122112221121221121212111212122211122111212111121221111111111111111", "positions_angstrom": [[1.001, 0.464, 6.107], [3.908, 9.91, 9.828], [0.733, 9.462, 5.48], [10.414, 1.648, 5.766], [1.662, 0.112, 14.128], [9.079, 9.995, 8.444], [3.467, 5.588, 7.319], [7.79, 6.24, 5.119], [2.524, 7.428, 5.494], [0.857, 7.606, 7.432], [3.625, 1.691, 6.571], [9.263, 5.832, 5.702], [7.72, 4.066, 12.079], [3.223, 0.152, 14.359], [6.197, 2.116, 12.384], [3.961, 6.675, 12.913], [7.277, 6.599, 11.452], [1.061, 4.887, 7.669], [2.24, 1.264, 10.879], [0.24, 6.236, 8.062], [2.949, 3.075, 7.058], [9.174, 3.035, 7.799], [0.988, 7.881, 5.83], [8.189, 5.28, 11.139], [3.959, 8.288, 12.625], [4.939, 6.402, 5.171], [7.831, 2.153, 5.741], [1.369, 2.505, 10.175], [0.323, 6.197, 9.656], [4.55, 7.909, 7.251], [4.816, 1.69, 10.352], [6.599, 3.22, 7.799], [0.977, 0.293, 7.713], [2.572, 4.368, 7.932], [7.687, 2.421, 11.739], [0.043, 0.124, 8.979], [0.544, 5.288, 10.998], [7.452, 8.99, 10.306], [10.41, 6.859, 5.109], [3.686, 0.425, 15.9], [3.802, 6.824, 6.286], [7.742, 2.39, 10.071], [9.294, 2.764, 6.175], [8.115, 4.841, 9.562], [5.089, 1.95, 5.903], [6.424, 7.829, 10.826], [5.453, 8.487, 11.937], [7.906, 3.385, 8.776], [0.57, 3.634, 11.062], [3.947, 0.714, 7.804], [3.965, 1.199, 13.162], [9.305, 6.053, 7.326], [2.403, 3.547, 9.38], [6.349, 5.993, 7.281], [2.712, 8.966, 11.772], [4.625, 2.163, 11.976], [7.565, 9.588, 8.775], [6.233, 4.165, 5.344], [0.97, 9.702, 10.002], [6.339, 5.727, 5.674], [6.504, 0.295, 8.549], [4.878, 0.576, 9.142], [2.475, 10.102, 10.607], [2.498, 0.951, 5.659], [7.126, 8.416, 7.756], [6.422, 2.822, 6.212], [9.533, 4.225, 5.45], [9.654, 5.677, 11.742], [5.612, 7.23, 9.568], [4.029, 3.711, 12.048], [3.972, 9.154, 13.994], [5.906, 7.376, 7.986], [1.871, 2.852, 19.731], [8.856, 2.926, 19.632], [1.81, 1.578, 18.082], [8.82, 7.052, 23.462], [5.255, 8.103, 19.758], [1.816, 8.307, 21.878], [5.386, 1.419, 17.993], [1.819, 0.332, 22.072], [3.568, 9.719, 22.361], [5.318, 8.307, 21.88], [6.867, 5.492, 18.398], [0.072, 5.903, 23.885], [3.568, 3.096, 23.833], [8.819, 5.58, 22.076], [0.069, 8.342, 23.834], [5.317, 3.056, 21.876], [7.065, 3.095, 23.832], [7.068, 8.345, 23.837], [3.57, 0.656, 23.886], [0.177, 9.492, 20.251], [3.548, 4.194, 20.255], [7.191, 1.67, 19.738], [3.569, 4.467, 22.361], [0.069, 9.717, 22.364], [0.138, 1.737, 20.148], [5.152, 9.438, 18.27], [0.069, 3.094, 23.83], [7.068, 0.655, 23.891], [1.819, 3.057, 21.876], [7.02, 4.185, 20.155], [0.104, 4.249, 20.192], [3.569, 5.905, 23.888], [3.506, 6.957, 20.203], [8.818, 8.307, 21.88], [5.321, 0.331, 22.072], [0.127, 0.448, 18.65], [5.209, 4.197, 18.216], [5.318, 5.581, 22.073], [7.204, 7.004, 19.672], [7.068, 9.718, 22.366], [1.782, 9.556, 18.17], [1.82, 7.052, 23.46], [5.423, 2.74, 19.665], [9.436, 7.331, 17.834], [6.927, 0.017, 18.377], [8.818, 0.331, 22.077], [3.516, 9.496, 20.156], [5.319, 1.802, 23.46], [7.287, 6.326, 16.621], [8.818, 1.803, 23.461], [5.318, 7.052, 23.462], [7.067, 5.906, 23.886], [1.919, 5.784, 11.63], [3.551, 0.297, 18.228], [8.826, 4.605, 18.328], [0.069, 0.655, 23.887], [1.82, 1.804, 23.459], [1.879, 6.78, 18.205], [6.961, 9.448, 20.168], [1.84, 8.217, 19.744], [7.067, 4.468, 22.361], [3.626, 1.686, 19.796], [0.07, 4.468, 22.36], [9.255, 1.808, 17.996], [0.056, 6.958, 20.078], [9.021, 7.935, 14.918], [8.905, 8.221, 19.75], [1.821, 5.582, 22.07], [0.128, 5.6, 18.641], [3.565, 8.346, 23.831], [8.818, 3.056, 21.878], [3.499, 5.567, 18.779], [8.906, 9.832, 18.572], [3.068, 5.086, 12.786], [2.41, 4.615, 14.252], [7.303, 9.254, 16.75], [8.721, 1.509, 12.482], [0.269, 2.521, 14.079], [8.287, 7.802, 16.458], [10.012, 9.39, 12.726], [1.817, 4.315, 18.268], [0.099, 1.64, 9.589], [6.629, 5.975, 14.106], [6.669, 10.487, 14.337], [1.375, 8.076, 15.707], [3.574, 3.135, 16.118], [5.1, 6.689, 18.268]]}, "structure_after_r2SCAN": {"cell_angstrom": [10.5, 10.5, 29.0], "elements": "Si O O O O O O O O O Si Si O Si O O O O O Si O O Si Si Si O O Si O O O O O Si Si Si Si O O O Si O Si O O Si O Si O O O O O O O Si Si O O Si O Si Si O O Si O O O O O Si Hf Hf O Hf Hf O O O Hf O Hf O O O O O O O O O O O Hf Hf O O O O O O O O O O O Hf O O O Hf O Hf Hf O Hf O O Hf O Hf Hf O O Hf O O Hf O O Hf Hf O Hf O O O Hf O Hf O O Hf O Ge O O O Rb Ge Rb O O Rb Rb Rb Rb O", "tags": "010010000000111110100001100110100011110101010110101010110010011000011110111212122212222222211122112221121221121212111212122211122111212111121221111111111111111", "positions_angstrom": [[1.001, 0.464, 6.107], [3.962, 9.936, 9.825], [0.733, 9.462, 5.48], [10.414, 1.648, 5.766], [1.874, 0.299, 14.272], [9.079, 9.995, 8.444], [3.467, 5.588, 7.319], [7.79, 6.24, 5.119], [2.524, 7.428, 5.494], [0.857, 7.606, 7.432], [3.625, 1.691, 6.571], [9.263, 5.832, 5.702], [7.704, 4.087, 12.06], [3.441, 0.234, 14.227], [6.247, 2.114, 12.293], [3.983, 6.697, 12.799], [7.272, 6.592, 11.467], [1.061, 4.887, 7.669], [2.249, 1.26, 10.817], [0.24, 6.236, 8.062], [2.949, 3.075, 7.058], [9.174, 3.035, 7.799], [0.988, 7.881, 5.83], [8.2, 5.292, 11.134], [3.99, 8.303, 12.522], [4.939, 6.402, 5.171], [7.831, 2.153, 5.741], [1.358, 2.504, 10.158], [0.31, 6.219, 9.646], [4.55, 7.909, 7.251], [4.841, 1.785, 10.23], [6.599, 3.22, 7.799], [0.977, 0.293, 7.713], [2.572, 4.368, 7.932], [7.75, 2.458, 11.725], [0.043, 0.117, 8.978], [0.537, 5.291, 10.978], [7.479, 8.976, 10.287], [10.41, 6.859, 5.109], [4.282, 0.538, 15.568], [3.802, 6.824, 6.286], [7.786, 2.383, 10.056], [9.294, 2.764, 6.175], [8.105, 4.846, 9.552], [5.089, 1.95, 5.903], [6.458, 7.815, 10.808], [5.474, 8.528, 11.855], [7.906, 3.385, 8.776], [0.561, 3.642, 11.015], [3.947, 0.714, 7.804], [4.021, 1.18, 12.918], [9.305, 6.053, 7.326], [2.408, 3.543, 9.367], [6.349, 5.993, 7.281], [2.716, 8.966, 11.705], [4.696, 2.213, 11.848], [7.565, 9.588, 8.775], [6.233, 4.165, 5.344], [1.002, 9.69, 9.953], [6.339, 5.727, 5.674], [6.504, 0.295, 8.549], [4.902, 0.597, 9.116], [2.499, 10.112, 10.554], [2.498, 0.951, 5.659], [7.126, 8.416, 7.756], [6.422, 2.822, 6.212], [9.533, 4.225, 5.45], [9.662, 5.673, 11.725], [5.628, 7.205, 9.56], [4.113, 3.761, 11.978], [4.033, 9.177, 13.868], [5.906, 7.376, 7.986], [2.637, 2.966, 19.155], [9.642, 3.02, 19.028], [2.58, 1.692, 17.538], [9.601, 7.169, 22.861], [6.036, 8.198, 19.168], [2.598, 8.424, 21.277], [6.16, 1.512, 17.411], [2.601, 0.449, 21.472], [4.35, 9.836, 21.76], [6.1, 8.424, 21.279], [7.65, 5.585, 17.838], [0.853, 6.02, 23.285], [4.35, 3.213, 23.232], [9.6, 5.697, 21.475], [0.85, 8.459, 23.234], [6.099, 3.173, 21.275], [7.846, 3.212, 23.231], [7.85, 8.462, 23.236], [4.352, 0.773, 23.285], [0.939, 9.601, 19.648], [4.339, 4.31, 19.646], [7.987, 1.775, 19.117], [4.35, 4.584, 21.76], [0.85, 9.834, 21.763], [0.886, 1.839, 19.548], [5.924, 9.53, 17.685], [0.851, 3.211, 23.23], [7.849, 0.772, 23.29], [2.601, 3.174, 21.276], [7.801, 4.287, 19.548], [0.877, 4.355, 19.594], [4.351, 6.022, 23.288], [4.288, 7.068, 19.604], [9.599, 8.424, 21.279], [6.102, 0.448, 21.471], [0.912, 0.542, 18.053], [5.998, 4.291, 17.586], [6.099, 5.698, 21.472], [7.972, 7.116, 19.079], [7.85, 9.834, 21.765], [2.544, 9.65, 17.612], [2.602, 7.169, 22.859], [6.202, 2.85, 19.066], [10.159, 7.394, 17.263], [7.695, 0.106, 17.794], [9.599, 0.448, 21.476], [4.291, 9.601, 19.569], [6.101, 1.919, 22.859], [8.023, 6.339, 16.008], [9.6, 1.92, 22.86], [6.1, 7.169, 22.861], [7.849, 6.023, 23.285], [1.95, 5.769, 11.536], [4.306, 0.379, 17.739], [9.608, 4.684, 17.709], [0.851, 0.772, 23.286], [2.601, 1.921, 22.859], [2.64, 6.876, 17.642], [7.743, 9.556, 19.566], [2.602, 8.313, 19.168], [7.849, 4.585, 21.76], [4.407, 1.817, 19.237], [0.851, 4.585, 21.76], [10.071, 1.944, 17.354], [0.819, 7.068, 19.492], [9.796, 7.911, 14.383], [9.677, 8.34, 19.155], [2.603, 5.699, 21.469], [0.895, 5.7, 18.07], [4.346, 8.463, 23.231], [9.599, 3.174, 21.277], [4.269, 5.68, 18.192], [9.68, 9.948, 17.955], [3.095, 5.104, 12.698], [2.506, 4.684, 14.206], [8.046, 9.277, 16.181], [8.802, 1.601, 12.49], [0.3, 2.719, 14.676], [9.006, 7.817, 15.874], [10.318, 9.84, 12.716], [2.587, 4.412, 17.675], [0.086, 1.63, 9.584], [6.424, 5.709, 14.102], [6.782, 10.406, 14.069], [1.869, 7.928, 15.246], [4.226, 3.183, 15.632], [5.878, 6.784, 17.669]]}, "run_times": ["melt and quench of 2 cells with the learned potential PET-MAD, 64 runs (159 atoms): 2,054 to 6,371 s each on 4 vCPUs (AMD EPYC, Intel Xeon).", "r²SCAN relaxation, 125 runs (159 atoms): 105 to 773 s each on 16 vCPUs (AMD EPYC, Intel Xeon).", "HSE06 single point, 4 runs (159 atoms): 440 to 1,208 s each on 16 vCPUs (AMD EPYC, Intel Xeon)."]}